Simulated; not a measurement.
{"formula": "Ni4Pt5", "space_group": "I4/mmm", "property": "plasma frequency and Fermi velocity", "method": {"name": "r²SCAN", "program": "The DFT code and BoltzTraP2 26.3.1", "known_error": "In our tests on 28 metals, its plasma frequencies missed the measured ones by 13% in the median and were mostly too high, most of all in the magnets Fe and FeSn, at 1.7 and 2.6 times the measured."}, "notes": ["BoltzTraP2 interpolated the bands from 430 irreducible k-points. The sums over the Fermi surface are at 300 K, without spin–orbit coupling. The plasma frequency is Drude's, unscreened. All electrons are taken to have one mean free path λ, which isn't calculated. Correlations that make electrons heavier are left out.", "These are the figures of the magnetic order that is given, and can change much with that order.", "The remaining notes are on the crystal's structure and ground state.", "r²SCAN can give a metal moments that are too large, or that the real one lacks, and can choose the wrong order."], "structure": {"cell": {"a": 7.958, "c": 3.851}, "sites": [["Ni", "8i", 0.344, 0, 0], ["Pt", "2a", 0, 0, 0], ["Pt", "8h", 0.3288, 0.3288, 0]], "relaxed_in": "r²SCAN", "starting_structure": "a calculated one from the Alexandria database"}, "values": {"plasma_frequency_eV": 5.34, "rms_fermi_velocity_1e5_m_per_s": 4.75, "resistivity_times_mean_free_path_1e-16_ohm_m2": 9.46, "lowest_plasma_frequency_eV": 5.16, "highest_plasma_frequency_eV": 5.7, "resistivity_times_mean_free_path_along_best_axis_1e-16_ohm_m2": 8.61, "resistivity_times_mean_free_path_along_worst_axis_1e-16_ohm_m2": 9.95, "spin_polarisation_of_current_percent": 34}, "ground_state": {"method": "r²SCAN", "program": "dft", "energy_above_hull_meV_per_atom": 52, "magnetic_order": "ferromagnetic"}, "notes_on_the_results": {"notes": ["The plasma frequency is 5.16 eV in the ab plane and 5.70 along c, with a root mean square of 5.34.", "The resistivity times λ is 9.95 × 10⁻¹⁶ Ω m² in the ab plane and 8.61 along c, with a harmonic mean of 9.46.", "The mean plasma frequency is 4.37 eV for the majority spin and 3.07 eV for the minority spin, which add in squares. In these sums the two spins have 0.20 and 0.45 states per eV and atom, with root-mean-square velocities of 6.96 and 3.29 × 10⁵ m/s. With one relaxation time, the current's spin polarisation is 34%, in favour of the majority spin.", "The remaining notes are on the crystal's structure and ground state.", "Another structure of this formula, one from Alexandria in space group C2/m, lies 12 meV per atom below the crystal."]}, "run_times": {"this_property": ["r²SCAN single point with band energies, 5 runs (9 atoms, 1,296 k-points, spin-polarised): from 30 s (bands at 78 k-points) to 52 s (bands at 320 k-points) on 16 vCPUs (AMD EPYC), summing to 3.3 min.", "BoltzTraP2, band interpolation and Boltzmann transport, 3 runs (9 atoms): from 25 s (17 bands, 78 irreducible k-points) to 26 s (17 bands, 210 irreducible k-points) on 4 vCPUs (Intel Xeon), summing to 76 s.", "Together these used 58 vCPU-minutes."]}}